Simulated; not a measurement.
{"formula": "K3FeAs2O6", "space_group": "P-3m1", "property": "magnetic ground state among collinear orders", "method": {"name": "r²SCAN+U (U = 2.5 eV on Fe)", "program": "dft", "known_error": "On oxides and halides with a U in our tests, it told rightly whether a magnet has a net moment or is an antiferromagnet in 158 of 184, missed measured ordered moments by 0.3 μB on average, and gave an order to 10 of 11 that really have none. Its competing phases and elements may have used any of our builds. Put on one zero, their energies agreed within 0.13 meV per atom in nine of ten, but about one magnetic run in fifty ended in another state."}, "notes": ["The moments are spins alone, and a site's is that within a sphere whose radius is about 0.4 of its atom's shortest bond.", "In our tests on oxides, the gap in r²SCAN with a U missed measured ones by 0.5 eV on average, and was about as often too wide as too narrow.", "The nearest spins form triangles, whose three spins can't all be opposed. So a non-collinear order, which this search leaves out, may be lower."], "caution": "Some of these results are doubtful; see the notes after them.", "values": {"magnetic_order": "antiferromagnetic", "kind_of_order_is_decided_in_this_method": true, "net_moment_μB_per_formula_unit": 0.0, "site_moments_μB": {"Fe": [4.04, -4.04], "O": [0.06, -0.06]}, "list_of_orders": [{"order": "the ground state's order (spins opposed in 2/3 of the Fe–Fe pairs at 5.61 Å and none at 6.87 Å)", "energy_meV_per_magnetic_atom": -2.7}, {"order": "spins opposed in 2/3 of the Fe–Fe pairs at 5.61 Å and all at 6.87 Å", "energy_meV_per_magnetic_atom": -2.4}, {"order": "spins opposed in none of the Fe–Fe pairs at 5.61 Å and all at 6.87 Å", "energy_meV_per_magnetic_atom": -1.6}, {"order": "parallel spins", "energy_meV_per_magnetic_atom": 0}]}, "structure": {"cell": {"a": 5.609, "c": 6.875}, "sites": [["K", "1a", 0, 0, 0], ["K", "2d", "1/3", "2/3", 0.3324], ["Fe", "1b", 0, 0, 0.5], ["As", "2d", "1/3", "2/3", 0.7884], ["O", "6i", 0.1702, 0.8298, 0.6772]], "relaxed_in": "r²SCAN+U (U = 2.5 eV on Fe)", "starting_structure": "a calculated one from the Alexandria database"}, "ground_state": {"method": "r²SCAN+U", "program": "dft", "energy_above_hull_meV_per_atom": 32}, "notes_on_the_results": {"notes": ["By their coarse meshes of k-points, the list's energies can be several meV off.", "Spins are opposed in 2/3 of the Fe–Fe pairs at 5.61 Å and in none at 6.87 Å. The spins form alternating (100) layers, 4.9 Å apart.", "This is the lowest state found from five collinear starts. The list's distances and energies, per Fe, are from rougher runs with fewer k-points, on the structure relaxed from parallel spins. With the full k-points, and relaxed only where that promised a gain, this state lies 2.6 meV per Fe below parallel spins. Relaxing this order promised next to no gain, so its structure is the one to which the parallel start relaxed. The list leaves out the state without moments, which lies at +3326."]}}